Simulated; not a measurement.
{"formula": "Pd12Cu3Sn", "space_group": "P4/mmm", "property": "Mössbauer parameters", "of": {"nucleus": "119Sn"}, "method": {"name": "r²SCAN", "program": "dft", "known_error": "In our tests its isomer shifts missed 27 measured ones by 0.12 mm/s on average, and its splittings were typically a quarter off, and too large for tin(II)."}, "notes": ["The parameters are for atoms at rest. Velocities are for the γ ray of 23.87 keV. The splitting has the sign of eQVzz, for the excited level's tabulated quadrupole moment Q of −132 mb (Stone, IAEA, INDC(NDS)-0833, 2021).", "The isomer shift is against CaSnO₃ or SnO₂, from the density at the nucleus by a straight line that is fitted to the measured shifts of 27 sites. How well it ranks similar crystals hasn't been tested.", "Spin–orbit coupling is left out, which can move the gradients at and beside Sn. In our tests it moved some heavy elements' by next to nothing, and Bi's in Bi₂Se₃ by over half."], "values": {"sites": {"Sn": {"isomer_shift_mm_per_s": 1.52, "quadrupole_splitting_mm_per_s": 0.12, "Vzz_1e21_V_per_m2": -1.45, "asymmetry": 0, "Vzz_axis": "along c"}}}, "structure": {"cell": {"a": 3.902, "c": 15.35}, "sites": [["Pd", "1a", 0, 0, 0], ["Pd", "1b", 0, 0, 0.5], ["Pd", "2g", 0, 0, 0.2437], ["Pd", "4i", 0, 0.5, 0.1217], ["Pd", "4i", 0, 0.5, 0.3674], ["Cu", "1c", 0.5, 0.5, 0], ["Cu", "2h", 0.5, 0.5, 0.2443], ["Sn", "1d", 0.5, 0.5, 0.5]], "relaxed_in": "r²SCAN", "starting_structure": "a calculated one from the Alexandria database"}, "ground_state": {"method": "r²SCAN", "program": "dft", "energy_above_hull_meV_per_atom": 27, "magnetic_order": "none"}, "notes_on_the_results": {"notes": ["By Löwdin's projections, Sn's valence shell holds 1.35 s and 2.55 p electrons, of which the p orbital along the axis of Vzz holds 0.88 electrons, and the two across it 0.83 each on average. These counts move charge from anions to cations, so they compare only between sites with like neighbours, and to about 0.03 electron. In our tests an imbalance of under 0.2 electron followed the gradient poorly. In a few test crystals an s electron was worth about +3.6 mm/s of shift, and a p electron −0.4."]}, "run_times": {"this_property": ["r²SCAN single point with electric field gradients (16 atoms, 768 k-points): 36 s on 16 vCPUs (Intel Xeon).", "r²SCAN single point with electric field gradients (16 atoms, 392 k-points): 85 s on 4 vCPUs (Intel Xeon).", "r²SCAN single point (16 atoms, 864 k-points): 49 s on 16 vCPUs (Intel Xeon).", "Together these used 28 vCPU-minutes."]}}